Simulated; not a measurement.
{"formula": "K2BiPuO6", "space_group": "Fm-3m", "property": "orbital make-up of the electronic states", "method": {"name": "r²SCAN+U (U = 1 eV on Pu), with Löwdin's projections of the states", "program": "dft", "known_error": "We haven't tested it with a U on an f shell, and without a U another choice of orbitals often changes a share by 10 to 60% of itself, and typically moves a centre by 0.1 eV, or by 0.3 for an early metal's d and 0.7 for a metal's p."}, "notes": ["The DFT code projects the states on free atoms' orbitals, made orthogonal by Löwdin's method, and our own script averages over energy, so counts and shares are approximate.", "A shell's centre is the mean energy of the middle 80% of its filled states, over all its element's atoms, and its marks are the means around their 10% and 90% points. Its count includes its share of the bonds, so a formally empty shell has one too.", "What a shell has below the lowest energy that is counted, as in the 2s bands of N, O and F, is left out, so its count can be short.", "Energies are from the valence-band top, and states are counted down to −12 eV, or −17 for K 3p and Bi 6s. A shell may have gaps between its marks, so its centre is a mean and needn't be a level. Weight in a distant band can pull a mark far out, and the centre too.", "The U lowers the filled states of the shell that it acts on and raises the empty ones, so these figures depend on its size.", "In reality the 5f states of Pu are much changed by spin–orbit coupling and by correlation, which are left out, so their figures are only a rough guide.", "The shares of the highest filled and the lowest empty state are means over any states that are degenerate with them. Those within 0.3 eV can differ, since a flatter band nearby can outweigh that state.", "The rest of the states lies in shells that aren't named, such as most elements' outer s, or in no orbital, as between the atoms. Most metals' empty p shells aren't projected on, so their neighbours' counts and shares take in part of that weight.", "The d shell of Pu is wide enough to take in part of the neighbours' states, so its weight in the filled states can be too high.", "These states are calculated without spin–orbit coupling, which would split Bi 6p.", "The remaining notes are on the crystal's structure and ground state.", "The ground state's two gaps alone don't show whether spin–orbit coupling has inverted the bands.", "With spin–orbit coupling a gap in r²SCAN+U is usually too narrow, unless the bands are inverted, so it needn't be nearer the real one than the gap without.", "r²SCAN+U can choose the wrong magnetic order, or give one to a crystal that really has none."], "caution": "The crystal's structure or ground state is in some doubt; see the notes after the results.", "values": {"filled_shells": {"K 3p": {"electrons_per_atom": 6.0, "centre_eV": -12.52, "lower_mark_eV": -12.6, "upper_mark_eV": -12.5}, "Bi 6s": {"electrons_per_atom": 1.7, "centre_eV": -8.36, "lower_mark_eV": -11.8, "upper_mark_eV": -0.9}, "Bi 6p": {"electrons_per_atom": 1.2, "centre_eV": -4.34, "lower_mark_eV": -5.2, "upper_mark_eV": -2.3}, "Pu 6d": {"electrons_per_atom": 1.7, "centre_eV": -3.69, "lower_mark_eV": -4.7, "upper_mark_eV": -3.2}, "Pu 5f": {"electrons_per_atom": 4.7, "centre_eV": -2.53, "lower_mark_eV": -3.8, "upper_mark_eV": -0.9}, "O 2p": {"electrons_per_atom": 4.7, "centre_eV": -2.62, "lower_mark_eV": -4.6, "upper_mark_eV": -1.1}}, "shares_within_0.3_eV_of_the_valence_band_top_percent": {"O 2p": 53, "Pu 5f": 22, "Bi 6s": 15, "the rest": 10}, "shares_within_0.3_eV_of_the_conduction_band_bottom_percent": {"Pu 5f": 74, "O 2p": 19, "Bi 6p": 3, "the rest": 4}, "shares_of_the_highest_filled_state_percent": {"O 2p": 52, "Pu 5f": 22, "Bi 6s": 16, "the rest": 10}, "shares_of_the_lowest_empty_state_percent": {"Pu 5f": 75, "O 2p": 15, "Bi 6p": 5, "the rest": 4}}, "structure": {"cell": {"a": 8.602}, "sites": [["K", "8c", 0.25, 0.25, 0.25], ["Bi", "4a", 0, 0, 0], ["Pu", "4b", 0.5, 0.5, 0.5], ["O", "24e", 0.2658, 0, 0]], "relaxed_in": "r²SCAN+U (U = 1 eV on Pu)", "starting_structure": "a calculated one from the Alexandria database"}, "ground_state": {"method": "r²SCAN+U", "program": "dft", "energy_above_hull_meV_per_atom": 28, "magnetic_order": "antiferromagnetic"}, "notes_on_the_results": {"notes": ["The highest energy at which K 3p holds most of the states is −12.46 eV, and the next band begins 2.40 eV above that.", "The remaining notes are on the crystal's structure and ground state.", "The ground state's moments on plutonium are the spins alone, without the orbital moments that spin–orbit coupling brings. The real moments on plutonium, and their order, may be quite different, or they may vanish.", "The electrons with a U may settle in several states, and this is the lowest that a search found in this cell."]}, "run_times": {"this_property": ["r²SCAN+U single point with density of states (20 atoms, 5×5×5 k-mesh, 11×11×11 k-mesh for the density of states, spin-polarised): 50 s on 16 vCPUs (AMD EPYC)."]}}